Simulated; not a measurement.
{"formula": "Y4ZnTe", "space_group": "Pnma", "property": "orbital make-up of the electronic states", "method": {"name": "r²SCAN, with Löwdin's projections of the states", "program": "our DFT code", "known_error": "In our tests on 61 crystals, our DFT code and VASP agreed within 0.05 eV on a centre and 1 point on a share nine times in ten, but another choice of orbitals often changes a share by 10 to 60% of itself, and typically moves a centre by 0.1 eV, or by 0.3 for an early metal's d and 0.7 for a metal's p."}, "notes": ["Our DFT code projects the states on free atoms' orbitals, made orthogonal by Löwdin's method, and our own script averages over energy, so counts and shares are approximate.", "A shell's centre is the mean energy of the middle 80% of its filled states, over all its element's atoms, and its marks are the means around their 10% and 90% points. Its count includes its share of the bonds, so a formally empty shell has one too.", "In our tests against measurement (in arXiv:1505.05245 and arXiv:2007.11150), r²SCAN put the d states of Zn and Cd 1.6 to 3.2 eV too high.", "Energies are from the Fermi level, and states are counted down to −17 eV. A shell may have gaps between its marks, so its centre is a mean and needn't be a level. Weight in a distant band can pull a mark far out, and the centre too.", "Densities of states are of both spins, and are converged to about 5%, except beside narrow peaks and in dips. Those at the Fermi level are averaged over about 0.1 eV, so beside a steep edge they take in its tail.", "The rest of the states lies in shells that aren't named, such as most elements' outer s, or in no orbital, as between the atoms. Most metals' empty p shells aren't projected on, so their neighbours' counts and shares take in part of that weight.", "The d shell of Y is wide enough to take in part of the neighbours' states, so its weight in the filled states and at the Fermi level can be too high.", "These states are calculated without spin–orbit coupling, which would split Te 5p."], "caution": "The crystal's structure or ground state is in some doubt; see the notes after the results.", "structure": {"cell": {"a": 8.378, "b": 4.03, "c": 19.49}, "sites": [["Y", "4c", 0.0293, 0.25, 0.2172], ["Y", "4c", 0.0055, 0.25, 0.9305], ["Y", "4c", 0.1336, 0.25, 0.4413], ["Y", "4c", 0.1499, 0.25, 0.6513], ["Zn", "4c", 0.2598, 0.25, 0.0472], ["Te", "4c", 0.2712, 0.25, 0.8125]], "relaxed_in": "r²SCAN", "starting_structure": "a calculated one from the Alexandria database"}, "values": {"filled_shells": {"Y 4d": {"electrons_per_atom": 2.2, "centre_eV": -1.39, "lower_mark_eV": -4.8, "upper_mark_eV": -0.2}, "Zn 3d": {"electrons_per_atom": 9.9, "centre_eV": -7.17, "lower_mark_eV": -7.2, "upper_mark_eV": -7.1}, "Te 5s": {"electrons_per_atom": 1.6, "centre_eV": -12.46, "lower_mark_eV": -12.7, "upper_mark_eV": -11.5}, "Te 5p": {"electrons_per_atom": 4.4, "centre_eV": -4.29, "lower_mark_eV": -5.2, "upper_mark_eV": -2.5}}, "states_at_the_fermi_level_per_eV_per_atom": 0.78, "mean_states_per_eV_per_atom_in_ranges_from_the_fermi_level": {"−1.5 to 0 eV": 0.85, "−0.3 to 0 eV": 0.99, "0 to 0.3 eV": 0.75, "0 to 1.5 eV": 0.88}, "shares_at_the_fermi_level_percent": {"Y 4d": 84, "Te 5p": 1, "the rest": 15}, "states_at_the_fermi_level_per_eV_per_atom_of_its_element": {"Y 4d": 0.98, "Zn 3d": 0.01, "Te 5s": 0.008, "Te 5p": 0.048}}, "ground_state": {"method": "r²SCAN", "program": "our DFT code", "energy_above_hull_meV_per_atom": 44, "magnetic_order": "ferrimagnetic", "kind_of_order_is_decided_in_this_method": false}, "notes_on_the_results": {"notes": ["Within 1.5 eV of the Fermi level the density of states, per eV and atom and averaged over about 0.1 eV, is highest (1.29) at −0.40 eV. It stays above half of that from −0.97 to +1.38 eV. Within 1.5 eV of the Fermi level it is lowest (0.38) at the lower end of that range.", "The remaining notes are on the crystal's structure and ground state.", "The magnetic order is undecided, since a rougher run with opposed spins, which are slight within the atomic spheres, ended near or below parallel spins and wasn't followed up. DFT often gives a metal weak moments that the real one lacks, so this one's may not be real."]}, "run_times": {"this_property": ["Our DFT code, r²SCAN single point with density of states, 4 runs (24 atoms, 512-point k-mesh for the density of states, spin-polarised): from 7.3 min to 30 min (both of those: 273 k-points) on 16 vCPUs, summing to 61 min."]}}